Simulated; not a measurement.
{"formula": "Zn2TeSe", "space_group": "P-4m2", "property": "self-trapping of a carrier as a small polaron", "of": {"carrier": "electron"}, "method": {"name": "r²SCAN+rVV10 supercell at one k-point, searched from several distortions in PBEsol, with the carrier's self-interaction avoided by taking its energy from an orbital of the distorted, neutral cell and its forces from a run with a twentieth of it", "program": "VASP 6.6.1, with our DFT code for the permittivities", "known_error": "In 34 cases in oxides and halides, of which only three were free holes, it agreed with measurement on whether a carrier traps itself."}, "notes": ["A starting distortion around a single atom was calculated for Zn, and for no other element.", "The values leave out spin–orbit coupling.", "The remaining notes are on the crystal's structure and ground state.", "The gap in r²SCAN+rVV10 is typically 20 to 30% too narrow, by our tests.", "With spin–orbit coupling a gap in r²SCAN+rVV10 is usually too narrow, so it needn't be nearer the real one than the gap without."], "caution": "The crystal's structure or ground state is in some doubt; see the notes after the results.", "structure": {"cell": {"a": 4.152, "c": 5.847}, "sites": [["Zn", "2g", 0, 0.5, 0.2686], ["Te", "1a", 0, 0, 0], ["Se", "1c", 0.5, 0.5, 0.5]], "relaxed_in": "r²SCAN+rVV10", "starting_structure": "an ordered model of a disordered alloy, made by putting other elements into a structure from the Materials Project or the Crystallography Open Database and relaxing it with the learned potential PET-OMat"}, "values": {"trapping_energy_eV": 0.0}, "ground_state": {"method": "r²SCAN+rVV10", "program": "our DFT code", "energy_above_hull_meV_per_atom": 25, "magnetic_order": "none"}, "repeats": [{"of": "the study of self-trapping", "report": ["Self-trapping wasn't repeated, since no localised state was found."]}], "notes_on_the_results": {"notes": ["The supercell has 48 atoms, and its images lie 11.0 Å apart. In that cell, at one mean-value k-point, away from Γ, VASP relaxed two starting distortions with PBEsol, in which none bound the electron, and then the likeliest of them with r²SCAN+rVV10. In r²SCAN+rVV10, at that k-point, the undistorted cell's lowest empty orbital is 52% on Zn, 34% on Se and 14% on Te, counting only what lies within spheres about the atoms, which would miss much of it if it is s-like.", "No self-trapped electron was found. From the likeliest starting structure it spread too far to count as localised in both functionals, even when the forces that it exerts on the atoms were artificially increased. So the trapping energy is given as 0. A large polaron, wider than the cell, isn't ruled out.", "The remaining notes are on the crystal's structure and ground state.", "Another structure of this formula, one from Alexandria in space group I-42d, lies 11 meV per atom below the crystal."]}, "run_times": {"this_property": ["Our DFT code, r²SCAN single point, 2 runs (4 atoms): 8 s (96 k-points) and 14 s (392 k-points) on 4 vCPUs (Intel Xeon).", "Our DFT code, r²SCAN single point with band energies, 2 runs (4 atoms, 96 k-points): 7 s (bands at 3 k-points) and 19 s (bands at 78 k-points) on 4 vCPUs (Intel Xeon).", "Our DFT code, r²SCAN DFPT Γ-point phonons, permittivity and Born charges with their ground state (4 atoms, 150 k-points, 968-point k-mesh for the density and further k-points of its own for the field's response): 1.9 min on 4 vCPUs (Intel Xeon).", "pydefect, finite-size charge corrections: 2 s on 4 vCPUs (Intel Xeon)."]}}